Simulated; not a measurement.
{"formula": "LaHfCo6B4", "space_group": "Pmmm", "property": "altermagnetism and spin splitting", "method": {"name": "r²SCAN", "program": "dft", "known_error": "Its classing of a given order agreed with a second analysis for all 137 antiferromagnets in our tests, so it is as sure as the calculated order and structure."}, "notes": ["The values leave out spin–orbit coupling.", "The remaining notes are on the crystal's structure and ground state.", "r²SCAN puts the magnetic metals Cr, Fe and Co too low in energy beside many of their compounds, so one that has been made can seem unstable, most of all where that element is among its competing phases.", "r²SCAN can give a metal moments that are too large, or that the real one lacks, and can choose the wrong order."], "values": {"is_altermagnet": false, "largest_spin_moment_within_a_sphere_μB": 0.66}, "structure": {"cell": {"a": 2.939, "b": 5.036, "c": 8.727}, "sites": [["La", "1a", 0, 0, 0], ["Hf", "1g", 0, 0.5, 0.5], ["Co", "1d", 0.5, 0, 0.5], ["Co", "1f", 0.5, 0.5, 0], ["Co", "4v", 0.5, 0.2567, 0.2625], ["B", "2q", 0, 0, 0.3392], ["B", "2r", 0, 0.5, 0.1735]], "relaxed_in": "r²SCAN", "starting_structure": "a calculated one, made by putting other elements into a structure from the Materials Project or the Crystallography Open Database and relaxing it with the learned potential PET-OMat"}, "ground_state": {"method": "r²SCAN", "program": "dft", "energy_above_hull_meV_per_atom": 85, "magnetic_order": "antiferromagnetic"}, "notes_on_the_results": {"notes": ["In the calculated order, spins are opposed in all of the Co1–Co3 pairs at 2.44 Å and in all of the Co3–Co3 pairs at 2.45 Å. An element's sites are numbered as they come in the structure. The real crystal's pattern can be another.", "It isn't an altermagnet, since a translation takes one spin's atoms to the other's, which makes the two spins' bands the same at every k-point. None of the orders that were searched is one."]}}